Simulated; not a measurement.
{"material": "amorphous SiO₂/largely crystalline HfO₂ with an oxide layer of 75% Gd and 25% B", "family": "dipole layers between amorphous silica and largely crystalline hafnia", "design": {"dopant": "B", "codopant": "Gd", "share": 75}, "added_cations_1e14_per_cm2": {"B": 1.81, "Gd": 5.44}, "method": "Learned potentials made this structure. NEP89 quenched the two films, and PET-MAD relaxed them, and then, with every mass set to 25 u, melted the middle of the stack at 5000 K, held it at 3200 K for 4.5 ps, cooled it to 1400 K in 9 ps and then to 100 K, and relaxed it. r²SCAN in VASP at 420 eV (PAW, Γ point, dipole correction) then relaxed it for up to 12 steps, towards 0.12 eV/Å. Atoms tagged 0 stayed where the potentials put them, and those tagged 2 moved as one body. A threshold shift is the vacuum step of a blank, which is the same stack with a layer of HfO₂, less this stack's. The learned potential is poor for open 4f shells, so it melted Y in place of Gd, and only the DFT relaxation tells the two apart. There Gd is trivalent, with its 4f electrons held in the core, so their levels are left out of the gap. Our DFT code has no PAW file of Eu, Gd or Yb with 4f in the core, so VASP calculated these cells. The undoped ones are our DFT code's.", "check_against_measurements": "This method missed its check: for six elements, differences between mean shifts were 0.32 V off, where 0.25 was allowed and predicting no change gives 0.44. That supports a large change's direction, and not its size. The other quantities are unchecked. No measured shift was compared for B. Measured with Gd alone, in other stacks: about −0.35 V from a cap of unknown dose, though +0.11 V without the gate's silicon overlayer (Caraveo-Frescas et al., Applied Physics Letters, 2012).", "limits": "There is no silicon channel, gate metal or fixed charge, and the layer was put at the interface by hand. The potentials have no explicit long-range electrostatics. PET-MAD's energies favour large dipoles more than r²SCAN's do, so it probably exaggerates differences between layers. The slab's free faces can set its gap. The melt's height is fixed by an assumed volume for each oxide, which the added thickness mostly repeats.", "note": "This is one small glass. Its step scatters from glass to glass by 0.6 to 1.2 V, depending on the layer, so only the mean of many is a prediction. A state's shares are of its weight inside VASP's PAW spheres, and another division would give other shares.", "zero_of_the_shifts": "The blank only adds HfO₂ to HfO₂, which should shift nothing, yet its vacuum step lies 0.26 ± 0.05 V from that of the stack with no layer, for an unknown cause. So the zero of these shifts is unsure by about that much, and those from the blank were mostly more negative than the measured ones.", "threshold_shift_of_all_cells_V": {"mean": -0.361, "standard_error": 0.087, "cells": 128, "mean_from_the_stack_with_no_layer": -0.096}, "r2SCAN": {"vacuum_step_hafnia_less_silica_eV": -1.81, "slab_gap_eV": 4.12, "highest_filled_state_shares": {"O": 0.88, "Si": 0.0, "Hf": 0.0, "Gd": 0.11, "B": 0.0}, "lowest_empty_state_shares": {"O": 0.15, "Si": 0.0, "Hf": 0.85, "Gd": 0.0, "B": 0.0}, "threshold_shift_V": 0.217, "largest_force_left_eV_per_angstrom": 0.56, "dopants": {"B": {"effective_coordination_number": 2.97, "oxygen_bond_angstrom": 1.37, "share_of_its_oxygens_on_Si": 0.33, "share_of_its_oxygens_on_Hf": 0.33}, "Gd": {"effective_coordination_number": 4.96, "oxygen_bond_angstrom": 2.283, "share_of_its_oxygens_on_Si": 0.5, "share_of_its_oxygens_on_Hf": 0.45}}, "Si_O_Si_bridges": 41, "oxygens_on_one_Si": 14, "O_O_bonds": 0}, "structure_from_the_learned_potentials": {"cell_angstrom": [10.5, 10.5, 29.0], "elements": "O O O Si O Si O Si O O O Si Si O Si O Si O O Si O O O Si Si O O O Si Si O Si O Si O Si O Si O Si O O Si O Si O O O O Si O O O O O O O O O O Si O Si O Si O O O O O Si O O O O O Hf O Hf Hf Hf Hf O O O O Hf O O Hf O O Hf O O Hf O O Hf O O O Hf O O O O Hf O Hf Hf O O O Hf O Hf O Hf O Hf O O Hf O O O O O O O O O O Hf Hf O Hf O Hf O O Hf O Gd O Gd O O O Gd O O B Gd O Gd O Gd O O O B O", "tags": "00010110010111000001011011011100011010101001101101001010110000110101000111112111221121212222221222112111212122122211121211122221211211212212211211111111111111111111", "positions_angstrom": [[5.747, 2.725, 7.662], [1.735, 3.892, 5.693], [0.318, 4.396, 7.84], [6.338, 2.954, 9.17], [6.294, 5.914, 7.522], [4.696, 2.944, 14.597], [2.052, 4.252, 10.078], [0.259, 4.372, 6.212], [9.318, 0.576, 5.432], [8.31, 5.593, 12.395], [5.131, 6.697, 5.426], [1.507, 7.069, 13.756], [0.793, 4.938, 9.369], [2.844, 6.14, 13.369], [8.843, 1.992, 6.092], [10.344, 5.91, 5.809], [7.461, 5.685, 8.624], [9.013, 8.357, 6.072], [1.593, 8.544, 7.796], [5.824, 7.244, 10.603], [6.5, 4.325, 5.471], [4.614, 6.231, 10.547], [10.336, 9.891, 12.85], [5.953, 2.95, 6.073], [1.448, 8.078, 9.337], [6.418, 7.5, 12.091], [3.918, 0.04, 8.658], [10.005, 4.861, 10.412], [9.373, 4.436, 11.832], [4.151, 8.912, 9.024], [9.634, 3.344, 5.602], [9.035, 6.769, 6.274], [1.346, 0.962, 8.464], [10.451, 4.633, 14.642], [2.373, 10.098, 16.561], [6.416, 5.857, 5.893], [0.443, 8.95, 10.262], [2.049, 9.017, 6.313], [7.114, 1.641, 9.811], [10.226, 0.905, 8.495], [7.142, 6.61, 9.877], [4.352, 7.884, 7.765], [3.193, 3.701, 6.421], [1.078, 6.536, 9.236], [7.965, 7.214, 12.502], [0.735, 9.336, 5.456], [2.915, 8.433, 9.938], [4.353, 2.664, 13.026], [9.304, 1.963, 7.661], [8.376, 1.568, 10.891], [8.743, 6.346, 7.846], [9.842, 10.011, 7.768], [10.43, 4.186, 13.052], [4.4, 3.028, 5.508], [5.471, 8.752, 9.966], [3.531, 5.275, 6.902], [5.184, 3.147, 10.285], [8.894, 4.517, 15.2], [7.236, 1.981, 5.757], [2.794, 10.474, 6.42], [9.833, 9.723, 6.168], [7.792, 6.409, 5.318], [10.439, 8.69, 11.792], [3.747, 3.854, 15.535], [3.943, 6.858, 6.529], [9.671, 1.053, 10.042], [7.516, 4.09, 8.941], [1.966, 8.37, 14.518], [2.828, 7.73, 5.715], [3.059, 2.506, 7.544], [2.815, 0.906, 7.773], [7.706, 0.68, 12.097], [5.519, 9.955, 16.383], [0.992, 3.809, 15.575], [6.612, 5.078, 16.814], [9.154, 5.468, 19.418], [0.524, 5.564, 23.252], [7.508, 7.862, 17.887], [7.877, 2.821, 15.781], [0.688, 1.621, 19.505], [2.275, 8.228, 22.147], [7.523, 5.565, 23.252], [9.38, 1.707, 15.125], [1.195, 2.35, 17.709], [7.525, 6.817, 21.668], [5.771, 2.838, 19.994], [9.274, 8.228, 22.15], [2.466, 0.232, 19.516], [7.522, 4.093, 21.864], [5.771, 2.977, 22.154], [0.523, 9.343, 21.864], [9.272, 4.417, 23.679], [7.525, 0.312, 23.258], [7.522, 1.566, 21.676], [5.916, 5.545, 19.608], [0.524, 0.311, 23.258], [5.778, 9.665, 23.679], [2.274, 4.414, 23.681], [2.351, 3.98, 17.127], [3.888, 5.391, 18.074], [7.526, 9.346, 21.86], [5.819, 8.061, 19.989], [7.641, 6.656, 19.575], [7.198, 2.62, 17.731], [5.768, 1.609, 23.63], [9.536, 9.652, 16.068], [2.272, 6.857, 23.619], [0.398, 6.469, 19.481], [5.773, 6.86, 23.621], [4.022, 5.564, 23.25], [5.567, 4.172, 18.161], [4.02, 4.091, 21.861], [9.272, 9.663, 23.682], [9.275, 1.607, 23.63], [2.111, 9.192, 18.26], [9.24, 8.041, 19.984], [5.985, 9.272, 18.253], [2.271, 1.604, 23.632], [9.277, 9.032, 17.89], [5.771, 4.419, 23.676], [3.94, 1.642, 19.58], [6.295, 3.428, 14.695], [3.978, 2.801, 17.97], [2.271, 2.974, 22.156], [0.523, 6.816, 21.666], [4.024, 6.817, 21.666], [2.276, 9.662, 23.677], [4.062, 8.369, 18.137], [9.276, 6.858, 23.624], [5.517, 0.378, 19.322], [2.285, 7.664, 19.944], [0.523, 1.564, 21.674], [1.329, 5.155, 18.415], [0.465, 6.179, 14.64], [9.272, 2.976, 22.155], [4.155, 6.808, 19.473], [4.02, 1.565, 21.674], [5.776, 8.228, 22.147], [2.264, 2.778, 20.116], [4.026, 0.312, 23.257], [4.028, 9.344, 21.863], [9.288, 2.305, 19.907], [7.415, 1.602, 19.463], [0.524, 4.091, 21.864], [5.436, 1.034, 11.849], [0.501, 7.878, 17.996], [0.577, 0.864, 16.16], [8.598, 3.031, 11.573], [4.692, 1.432, 15.379], [0.197, 10.478, 18.373], [3.792, 4.496, 11.413], [7.966, 7.664, 14.068], [4.734, 10.129, 13.126], [5.762, 0.64, 15.689], [6.657, 5.825, 14.811], [7.844, 10.36, 18.565], [3.845, 9.248, 14.843], [8.915, 8.126, 11.6], [8.564, 10.111, 14.066], [4.641, 7.116, 14.787], [7.024, 0.912, 15.3], [5.022, 5.319, 13.333], [4.157, 6.222, 13.858], [0.823, 7.422, 12.327]]}, "structure_after_r2SCAN": {"cell_angstrom": [10.5, 10.5, 29.0], "elements": "O O O Si O Si O Si O O O Si Si O Si O Si O O Si O O O Si Si O O O Si Si O Si O Si O Si O Si O Si O O Si O Si O O O O Si O O O O O O O O O O Si O Si O Si O O O O O Si O O O O O Hf O Hf Hf Hf Hf O O O O Hf O O Hf O O Hf O O Hf O O Hf O O O Hf O O O O Hf O Hf Hf O O O Hf O Hf O Hf O Hf O O Hf O O O O O O O O O O Hf Hf O Hf O Hf O O Hf O Gd O Gd O O O Gd O O B Gd O Gd O Gd O O O B O", "tags": "00010110010111000001011011011100011010101001101101001010110000110101000111112111221121212222221222112111212122122211121211122221211211212212211211111111111111111111", "positions_angstrom": [[5.747, 2.725, 7.662], [1.735, 3.892, 5.693], [0.318, 4.396, 7.84], [6.371, 2.941, 9.128], [6.294, 5.914, 7.522], [4.854, 2.619, 14.318], [2.021, 4.097, 10.051], [0.259, 4.372, 6.212], [9.318, 0.576, 5.432], [8.293, 5.427, 12.223], [5.131, 6.697, 5.426], [1.533, 6.91, 13.616], [0.825, 4.886, 9.337], [2.917, 6.033, 13.3], [8.843, 1.992, 6.092], [10.344, 5.91, 5.809], [7.461, 5.685, 8.624], [9.013, 8.357, 6.072], [1.593, 8.544, 7.796], [5.797, 7.234, 10.57], [6.5, 4.325, 5.471], [4.583, 6.234, 10.458], [10.53, 9.755, 12.847], [5.953, 2.95, 6.073], [1.451, 8.031, 9.315], [6.409, 7.433, 12.058], [3.918, 0.04, 8.658], [9.967, 4.791, 10.272], [9.383, 4.308, 11.68], [4.132, 8.907, 9.007], [9.634, 3.344, 5.602], [9.035, 6.769, 6.274], [1.346, 0.962, 8.464], [10.541, 4.467, 14.426], [2.692, 9.685, 16.246], [6.416, 5.857, 5.893], [0.371, 8.845, 10.213], [2.049, 9.017, 6.313], [7.174, 1.61, 9.668], [10.226, 0.905, 8.495], [7.142, 6.644, 9.854], [4.352, 7.884, 7.765], [3.193, 3.701, 6.421], [1.188, 6.47, 9.242], [7.925, 7.0, 12.446], [0.735, 9.336, 5.456], [2.891, 8.471, 9.942], [4.534, 2.391, 12.744], [9.304, 1.963, 7.661], [8.367, 1.469, 10.804], [8.743, 6.346, 7.846], [9.842, 10.011, 7.768], [10.522, 4.105, 12.818], [4.4, 3.028, 5.508], [5.452, 8.775, 9.968], [3.531, 5.275, 6.902], [5.192, 3.07, 10.198], [8.995, 4.216, 14.968], [7.236, 1.981, 5.757], [2.794, 10.474, 6.42], [9.833, 9.723, 6.168], [7.792, 6.409, 5.318], [10.498, 8.564, 11.762], [3.824, 3.512, 15.161], [3.943, 6.858, 6.529], [9.718, 1.001, 10.04], [7.516, 4.09, 8.941], [1.898, 8.29, 14.326], [2.828, 7.73, 5.715], [3.059, 2.506, 7.544], [2.815, 0.906, 7.773], [7.668, 0.464, 11.876], [5.72, 9.572, 15.934], [1.127, 3.651, 15.244], [6.902, 4.832, 16.923], [9.284, 4.859, 18.762], [0.67, 4.896, 22.623], [7.636, 7.34, 17.227], [8.14, 2.393, 15.419], [0.835, 1.007, 18.836], [2.42, 7.56, 21.519], [7.668, 4.897, 22.623], [9.557, 1.249, 14.753], [1.345, 1.675, 17.041], [7.67, 6.149, 21.04], [5.895, 2.186, 19.433], [9.419, 7.56, 21.522], [2.565, -0.405, 19.074], [7.667, 3.425, 21.236], [5.916, 2.309, 21.525], [0.668, 8.675, 21.236], [9.417, 3.749, 23.051], [7.67, -0.356, 22.629], [7.667, 0.898, 21.048], [5.951, 4.891, 19.302], [0.669, -0.357, 22.63], [5.923, 8.997, 23.051], [2.419, 3.747, 23.053], [2.466, 3.376, 16.728], [4.035, 4.776, 17.603], [7.671, 8.678, 21.232], [6.002, 7.412, 19.366], [7.684, 5.934, 18.814], [7.37, 2.165, 17.283], [5.914, 0.941, 23.002], [9.626, 9.092, 15.556], [2.417, 6.189, 22.991], [0.478, 5.869, 18.91], [5.918, 6.192, 22.993], [4.167, 4.896, 22.621], [5.678, 3.56, 17.834], [4.165, 3.423, 21.233], [9.417, 8.995, 23.054], [9.42, 0.939, 23.002], [2.236, 8.6, 17.779], [9.321, 7.38, 19.338], [6.142, 8.681, 17.717], [2.416, 0.937, 23.004], [9.433, 8.422, 17.381], [5.916, 3.751, 23.047], [4.065, 0.949, 18.983], [6.417, 3.177, 14.603], [4.159, 2.194, 17.461], [2.416, 2.306, 21.528], [0.668, 6.148, 21.038], [4.169, 6.149, 21.038], [2.421, 8.994, 23.049], [4.219, 7.808, 17.601], [9.421, 6.19, 22.995], [5.695, -0.239, 18.803], [2.425, 7.094, 19.375], [0.668, 0.896, 21.046], [1.504, 4.523, 18.031], [0.461, 6.051, 14.479], [9.417, 2.308, 21.527], [4.284, 6.226, 18.918], [4.166, 0.897, 21.046], [5.921, 7.56, 21.519], [2.42, 2.142, 19.483], [4.171, -0.356, 22.629], [4.173, 8.676, 21.235], [9.445, 1.67, 19.304], [7.58, 0.978, 18.906], [0.669, 3.423, 21.236], [5.397, 0.727, 11.477], [0.661, 7.262, 17.408], [0.818, -0.02, 15.261], [8.593, 2.895, 11.538], [4.819, 1.102, 15.054], [0.372, 9.798, 17.859], [3.833, 4.391, 11.3], [7.913, 7.32, 14.032], [4.852, 9.797, 12.82], [5.879, 0.303, 15.317], [6.775, 5.575, 14.874], [8.007, 9.784, 17.989], [4.024, 8.875, 14.545], [8.91, 8.11, 11.778], [8.456, 9.745, 13.756], [4.714, 6.755, 14.818], [7.128, 0.632, 14.917], [5.109, 5.104, 13.218], [4.237, 5.945, 13.812], [0.865, 7.241, 12.167]]}, "run_times": ["melt and quench of 2 cells with the learned potential PET-MAD, 64 runs (164 atoms): 2,567 to 9,556 s each on 4 vCPUs (AMD EPYC, Intel Xeon).", "r²SCAN relaxation in VASP, 128 runs (164 atoms): 756 to 5,720 s each on 16 vCPUs (AMD EPYC, Intel Xeon).", "HSE06 single point in VASP, 4 runs (164 atoms): 1,456 to 2,248 s each on 16 vCPUs (AMD EPYC, Intel Xeon)."]}